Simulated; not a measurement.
{"material": "amorphous SiO₂/largely crystalline HfO₂ with an oxide layer of 50% Mg and 50% Sc", "family": "dipole layers between amorphous silica and largely crystalline hafnia", "design": {"dopant": "Sc", "codopant": "Mg", "share": 50}, "added_cations_1e14_per_cm2": {"Mg": 3.63, "Sc": 3.63}, "method": "Learned potentials made this structure. NEP89 quenched the two films, and PET-MAD relaxed them, and then, with every mass set to 25 u, melted the middle of the stack at 5000 K, held it at 3200 K for 4.5 ps, cooled it to 1400 K in 9 ps and then to 100 K, and relaxed it. r²SCAN at 500 eV (PAW, Γ point, dipole correction) then relaxed it for up to 12 steps, towards 0.12 eV/Å. Atoms tagged 0 stayed where the potentials put them, and those tagged 2 moved as one body. The undoped stacks' and crystalline oxides' values were calculated beforehand in the DFT code, with the same PAW files. A threshold shift is the vacuum step of a blank, which is the same stack with a layer of HfO₂, less this stack's.", "check_against_measurements": "This method missed its check: for six elements, differences between mean shifts were 0.32 V off, where 0.25 was allowed and predicting no change gives 0.44. That supports a large change's direction, and not its size. The other quantities are unchecked. Measured with Sc alone, in other stacks: −0.05 V for a whole film of its oxide, with fixed charge taken out (Adachi et al., ECS Transactions 11(4), 157, 2007).", "limits": "There is no silicon channel, gate metal or fixed charge, and the layer was put at the interface by hand. The potentials have no explicit long-range electrostatics. PET-MAD's energies favour large dipoles more than r²SCAN's do, so it probably exaggerates differences between layers. The slab's free faces can set its gap. The melt's height is fixed by an assumed volume for each oxide, which the added thickness mostly repeats.", "note": "This is one small glass. Its step scatters from glass to glass by 0.6 to 1.2 V, depending on the layer, so only the mean of many is a prediction. A state's shares are as the DFT code divides it among the atoms, and another division would give other shares.", "zero_of_the_shifts": "The blank only adds HfO₂ to HfO₂, which should shift nothing, yet its vacuum step lies 0.26 ± 0.05 V from that of the stack with no layer, for an unknown cause. So the zero of these shifts is unsure by about that much, and those from the blank were mostly more negative than the measured ones.", "threshold_shift_of_all_cells_V": {"mean": -0.277, "standard_error": 0.072, "cells": 128, "mean_from_the_stack_with_no_layer": -0.012}, "r2SCAN": {"vacuum_step_hafnia_less_silica_eV": -1.779, "slab_gap_eV": 3.855, "highest_filled_state_shares": {"Si": 0.04, "O": 0.95, "Hf": 0.0, "Sc": 0.0, "Mg": 0.01}, "lowest_empty_state_shares": {"Si": 0.01, "O": 0.39, "Hf": 0.41, "Sc": 0.18, "Mg": 0.01}, "threshold_shift_V": -0.363, "largest_force_left_eV_per_angstrom": 0.098, "dopants": {"Mg": {"effective_coordination_number": 3.78, "oxygen_bond_angstrom": 2.011, "share_of_its_oxygens_on_Si": 0.43, "share_of_its_oxygens_on_Hf": 0.64}, "Sc": {"effective_coordination_number": 5.0, "oxygen_bond_angstrom": 2.09, "share_of_its_oxygens_on_Si": 0.35, "share_of_its_oxygens_on_Hf": 0.65}}, "Si_O_Si_bridges": 40, "oxygens_on_one_Si": 16, "O_O_bonds": 0}, "structure_from_the_learned_potentials": {"cell_angstrom": [10.5, 10.5, 29.0], "elements": "Si Si O O O Si O Si Si O O Si O O Si O O O O O O Si O O Si Si Si Si O O O Si O O O O Si O Si O O O O O Si O O O Si O O Si O Si O O Si O O O Si O Si O O O O O Si O Si O Hf O Hf O O O O O O O O O Hf Hf Hf Hf O O O O O O O Hf Hf Hf O O O O O Hf Hf O O O O Hf O Hf O O O Hf O Hf Hf O Hf O O Hf O O O O Hf Hf Hf O Hf O O O O O Hf O Hf O O O Sc O O Mg O O Mg Sc O Mg Sc Mg O O O Sc O O", "tags": "110100111011100001001011010000100110001000000011011111000101111100111011111111111121212121222112112221222221222212122122121212212121112121111222111111111111111111", "positions_angstrom": [[7.528, 5.668, 13.073], [5.624, 7.452, 9.731], [6.332, 1.3, 5.445], [4.054, 3.871, 13.165], [5.314, 8.679, 8.652], [4.929, 1.329, 6.298], [2.915, 2.386, 10.276], [7.65, 3.732, 10.798], [0.863, 10.004, 12.082], [9.841, 3.925, 7.172], [6.059, 3.467, 11.211], [0.013, 7.67, 16.197], [1.72, 10.234, 16.35], [1.359, 10.039, 5.691], [8.41, 9.022, 7.639], [3.289, 8.158, 5.872], [5.456, 6.79, 6.668], [6.191, 5.088, 13.695], [3.045, 9.826, 7.884], [9.927, 9.384, 7.21], [4.363, 6.519, 10.238], [8.284, 3.799, 7.633], [0.105, 0.402, 13.204], [8.28, 9.382, 11.806], [10.483, 0.13, 6.336], [9.218, 8.863, 10.559], [7.74, 1.018, 6.219], [6.879, 6.454, 7.362], [4.402, 2.863, 6.378], [0.426, 1.409, 7.207], [0.004, 9.888, 10.713], [3.821, 6.833, 6.651], [3.861, 0.31, 5.608], [6.056, 9.497, 13.187], [7.229, 10.198, 15.782], [8.003, 7.577, 7.034], [0.567, 2.962, 7.598], [3.082, 6.84, 8.129], [1.641, 3.405, 10.349], [7.867, 2.301, 7.206], [8.279, 9.181, 9.231], [9.19, 0.723, 5.465], [6.716, 6.516, 8.982], [3.444, 5.372, 6.024], [4.472, 10.071, 8.658], [1.948, 3.514, 7.024], [10.03, 3.598, 17.46], [4.233, 0.03, 10.161], [2.856, 9.693, 6.254], [7.911, 5.238, 11.511], [8.584, 2.662, 11.46], [3.324, 5.722, 9.298], [6.158, 8.011, 11.102], [8.021, 9.356, 16.896], [8.104, 3.951, 9.225], [0.556, 2.949, 9.216], [3.469, 4.04, 6.974], [9.68, 7.36, 10.711], [7.447, 10.14, 7.001], [10.491, 2.881, 14.47], [5.321, 2.919, 12.577], [4.473, 1.537, 12.235], [1.631, 7.257, 13.549], [2.456, 4.774, 15.333], [3.98, 4.497, 8.479], [5.157, 0.792, 7.832], [2.099, 4.994, 10.11], [6.39, 2.245, 13.613], [3.444, 1.075, 11.087], [7.414, 4.981, 6.938], [7.009, 8.559, 12.337], [9.984, 6.18, 16.157], [8.339, 4.091, 18.412], [8.899, 5.138, 13.754], [7.353, 1.105, 19.441], [1.758, 5.285, 18.586], [5.955, 7.942, 19.824], [3.233, 7.163, 13.824], [8.185, 10.202, 18.262], [7.342, 7.919, 17.421], [5.921, 2.716, 19.975], [0.286, 0.566, 18.797], [2.376, 9.609, 23.547], [6.802, 5.543, 18.531], [2.374, 2.924, 22.021], [3.292, 1.187, 16.339], [5.873, 8.173, 22.027], [7.751, 7.134, 19.461], [4.124, 6.77, 21.541], [4.185, 2.831, 17.771], [9.375, 9.605, 23.552], [7.624, 9.292, 21.734], [2.373, 1.548, 23.494], [9.491, 8.077, 19.898], [1.782, 2.502, 17.229], [4.126, 0.259, 23.118], [1.518, 9.686, 18.31], [9.544, 4.369, 15.486], [2.374, 6.799, 23.496], [0.624, 9.292, 21.731], [0.627, 6.771, 21.54], [9.429, 8.879, 16.16], [0.624, 4.042, 21.728], [5.874, 2.925, 22.021], [7.625, 0.258, 23.12], [2.372, 4.357, 23.548], [7.623, 6.772, 21.54], [2.479, 1.893, 14.694], [4.123, 1.521, 21.537], [7.625, 5.508, 23.12], [0.627, 1.52, 21.536], [9.374, 2.924, 22.021], [9.183, 2.752, 19.805], [5.876, 4.353, 23.55], [5.598, 0.2, 19.436], [4.124, 5.508, 23.122], [7.626, 1.52, 21.537], [5.952, 0.45, 14.471], [0.625, 5.508, 23.119], [9.375, 6.795, 23.494], [0.59, 2.456, 18.957], [4.125, 4.043, 21.733], [2.142, 8.298, 19.788], [9.374, 8.174, 22.025], [9.359, 5.656, 19.266], [4.128, 9.295, 21.73], [9.374, 1.544, 23.49], [5.146, 1.808, 15.799], [2.376, 8.175, 22.024], [4.227, 1.759, 19.501], [0.625, 0.259, 23.117], [4.193, 10.123, 15.233], [2.768, 4.28, 17.224], [7.76, 4.28, 16.328], [5.874, 9.602, 23.555], [3.263, 0.189, 18.452], [9.375, 4.355, 23.548], [2.384, 2.694, 19.889], [5.558, 6.825, 17.28], [7.255, 2.371, 17.909], [0.631, 6.723, 19.436], [5.876, 1.543, 23.488], [7.625, 4.043, 21.731], [5.872, 6.794, 23.496], [3.494, 8.372, 15.562], [1.011, 3.307, 11.848], [1.224, 7.815, 15.1], [0.731, 0.994, 14.944], [0.727, 7.862, 17.666], [1.253, 8.522, 12.628], [9.958, 2.184, 12.58], [2.018, 3.593, 13.719], [3.996, 7.994, 17.591], [9.974, 5.876, 11.827], [4.422, 5.571, 14.422], [4.378, 9.036, 19.338], [5.208, 7.26, 15.412], [7.563, 7.279, 13.175], [4.723, 5.032, 16.624], [5.967, 3.304, 16.666], [2.228, 0.299, 11.766], [0.997, 5.873, 13.087]]}, "structure_after_r2SCAN": {"cell_angstrom": [10.5, 10.5, 29.0], "elements": "Si Si O O O Si O Si Si O O Si O O Si O O O O O O Si O O Si Si Si Si O O O Si O O O O Si O Si O O O O O Si O O O Si O O Si O Si O O Si O O O Si O Si O O O O O Si O Si O Hf O Hf O O O O O O O O O Hf Hf Hf Hf O O O O O O O Hf Hf Hf O O O O O Hf Hf O O O O Hf O Hf O O O Hf O Hf Hf O Hf O O Hf O O O O Hf Hf Hf O Hf O O O O O Hf O Hf O O O Sc O O Mg O O Mg Sc O Mg Sc Mg O O O Sc O O", "tags": "110100111011100001001011010000100110001000000011011111000101111100111011111111111121212121222112112221222221222212122122121212212121112121111222111111111111111111", "positions_angstrom": [[7.568, 5.849, 13.07], [5.642, 7.47, 9.739], [6.332, 1.3, 5.445], [4.148, 4.165, 13.009], [5.314, 8.679, 8.652], [4.929, 1.329, 6.298], [2.913, 2.437, 10.22], [7.636, 3.911, 10.788], [0.851, 10.16, 12.04], [9.841, 3.925, 7.172], [6.028, 3.601, 11.044], [0.195, 8.145, 16.12], [1.96, 10.612, 16.253], [1.359, 10.039, 5.691], [8.41, 9.022, 7.639], [3.289, 8.158, 5.872], [5.456, 6.79, 6.668], [6.361, 5.207, 13.908], [3.045, 9.826, 7.884], [9.927, 9.384, 7.21], [4.388, 6.52, 10.24], [8.284, 3.799, 7.633], [0.166, 0.62, 13.163], [8.307, 9.456, 11.772], [10.483, 0.13, 6.336], [9.25, 8.923, 10.543], [7.74, 1.018, 6.219], [6.879, 6.454, 7.362], [4.402, 2.863, 6.378], [0.426, 1.409, 7.207], [-0.002, 10.006, 10.674], [3.821, 6.833, 6.651], [3.861, 0.31, 5.608], [6.098, 9.753, 13.101], [7.474, 10.683, 15.589], [8.003, 7.577, 7.034], [0.567, 2.962, 7.598], [3.082, 6.84, 8.129], [1.648, 3.46, 10.31], [7.867, 2.301, 7.206], [8.279, 9.181, 9.231], [9.19, 0.723, 5.465], [6.716, 6.516, 8.982], [3.444, 5.372, 6.024], [4.472, 10.071, 8.658], [1.948, 3.514, 7.024], [10.296, 4.134, 17.339], [4.265, 0.09, 10.155], [2.856, 9.693, 6.254], [7.768, 5.435, 11.484], [8.627, 2.971, 11.557], [3.347, 5.739, 9.288], [6.136, 8.097, 11.1], [8.262, 9.901, 16.746], [8.104, 3.951, 9.225], [0.556, 2.949, 9.216], [3.469, 4.04, 6.974], [9.745, 7.435, 10.742], [7.447, 10.14, 7.001], [10.646, 3.195, 14.44], [5.313, 3.112, 12.427], [4.452, 1.717, 12.199], [1.748, 7.494, 13.525], [2.701, 5.097, 15.254], [3.98, 4.497, 8.479], [5.157, 0.792, 7.832], [2.092, 5.045, 10.071], [6.473, 2.497, 13.384], [3.466, 1.153, 11.053], [7.414, 4.981, 6.938], [6.991, 8.712, 12.305], [10.061, 6.7, 16.021], [8.573, 4.629, 18.242], [9.054, 5.426, 13.593], [7.604, 1.68, 19.296], [1.989, 5.792, 18.469], [6.215, 8.519, 19.726], [3.359, 7.488, 13.689], [8.429, 10.796, 18.076], [7.554, 8.491, 17.273], [6.148, 3.266, 19.843], [0.545, 1.086, 18.687], [2.608, 10.183, 23.412], [7.074, 6.105, 18.343], [2.606, 3.498, 21.887], [3.511, 1.627, 16.232], [6.105, 8.747, 21.892], [7.978, 7.676, 19.326], [4.356, 7.344, 21.406], [4.459, 3.269, 17.597], [9.608, 10.179, 23.417], [7.856, 9.866, 21.6], [2.605, 2.122, 23.359], [9.709, 8.623, 19.76], [2.034, 2.965, 17.142], [4.358, 0.833, 22.984], [1.741, 10.168, 18.227], [9.82, 4.818, 15.364], [2.606, 7.373, 23.362], [0.856, 9.866, 21.596], [0.859, 7.345, 21.405], [9.69, 9.422, 16.04], [0.856, 4.616, 21.594], [6.106, 3.499, 21.887], [7.857, 0.832, 22.985], [2.604, 4.931, 23.413], [7.855, 7.346, 21.406], [2.619, 2.217, 14.586], [4.355, 2.095, 21.403], [7.857, 6.082, 22.985], [0.859, 2.094, 21.401], [9.607, 3.498, 21.886], [9.393, 3.281, 19.659], [6.108, 4.927, 23.416], [5.863, 0.748, 19.292], [4.356, 6.082, 22.988], [7.858, 2.094, 21.402], [6.089, 0.775, 14.319], [0.857, 6.082, 22.984], [9.607, 7.369, 23.36], [0.831, 2.974, 18.844], [4.357, 4.617, 21.599], [2.369, 8.809, 19.677], [9.607, 8.748, 21.891], [9.588, 6.171, 19.17], [4.36, 9.869, 21.595], [9.606, 2.118, 23.355], [5.343, 2.235, 15.613], [2.608, 8.749, 21.89], [4.476, 2.278, 19.362], [0.857, 0.833, 22.983], [4.391, 10.516, 15.186], [3.032, 4.733, 17.166], [8.04, 4.746, 16.168], [6.106, 10.176, 23.421], [3.499, 0.669, 18.341], [9.607, 4.929, 23.414], [2.639, 3.257, 19.746], [5.818, 7.314, 17.058], [7.447, 2.93, 17.761], [0.85, 7.208, 19.325], [6.108, 2.117, 23.354], [7.857, 4.617, 21.597], [6.104, 7.368, 23.362], [3.645, 8.777, 15.429], [1.066, 3.463, 11.826], [1.447, 8.157, 15.058], [0.902, 1.269, 14.861], [0.917, 8.335, 17.576], [1.175, 8.659, 12.588], [10.02, 2.431, 12.613], [2.142, 3.903, 13.628], [4.267, 8.462, 17.438], [10.084, 5.968, 11.869], [4.547, 5.9, 14.34], [4.668, 9.571, 19.138], [5.354, 7.656, 15.214], [7.472, 7.454, 13.212], [4.947, 5.493, 16.531], [6.216, 3.77, 16.391], [2.27, 0.358, 11.743], [1.142, 6.047, 13.177]]}, "run_times": ["melt and quench of 2 cells with the learned potential PET-MAD, 64 runs (162 atoms): 2,001 to 4,975 s each on 4 vCPUs (AMD EPYC, Intel Xeon).", "r²SCAN relaxation, 128 runs (162 atoms): 108 to 693 s each on 16 vCPUs (AMD EPYC, Intel Xeon).", "HSE06 single point, 4 runs (162 atoms): 415 to 692 s each on 16 vCPUs (AMD EPYC)."]}